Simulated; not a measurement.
{"series": "The ions of OsO2Clₙ, in the gas", "what_changes": "the number of Cl ligands, n", "about": "These values are gathered from the members' own records, and the series may have further members that aren't given here. A pair of members is compared in the methods that have both. The methods disagree on it if two put it in opposite orders, each by more than any stated margin, and it's otherwise too close to tell if one is within that margin. Signs are counted likewise. A percentage is null where the mean size is within the margin. Agreement between methods doesn't show that they're right.", "quantities": [{"quantity": "the vertical ionisation energy, in eV", "methods_and_checks": ["Single points in PySCF, in a triple-zeta basis with diffuse functions (quadruple zeta for CCSD(T)), on ωB97X-D3(BJ) structures, with a shared spin–orbit shift and, unless the value is vertical, zero-point energy. A member may never have been made. The check that follows covers only the members that are marked as within it. On 24 measured vertical ionisation energies of transition metals' compounds (d⁰ and d¹⁰ halides and oxides, metallocenes and two carbonyls), ωB97M-V is off by a mean of 0.22 eV (2.3%), which passes the limit of 5% that was set beforehand, as do its trends."], "members": [{"member": "OsO2", "note": "It's within the check.", "ωB97M-V": 10.43, "PBE0-D3(BJ)": 10.29, "r²SCAN-D4": 10.2, "B2GP-PLYP-D3(BJ)": 10.05, "CCSD(T)": 10.16}, {"member": "OsO2Cl", "ωB97M-V": 10.21, "PBE0-D3(BJ)": 10.11, "r²SCAN-D4": 9.88, "B2GP-PLYP-D3(BJ)": 9.74, "CCSD(T)": 9.88}, {"member": "OsO2Cl2", "ωB97M-V": 10.23, "PBE0-D3(BJ)": 9.93, "r²SCAN-D4": 9.59, "B2GP-PLYP-D3(BJ)": 9.71, "CCSD(T)": 9.93}], "agreement": {"margin": 0.05, "all methods": {"on_each_member's_sign": {"agree": 3, "disagree": 0}, "on_each_pair's_order": {"agree": 2, "disagree": 0, "too_close_to_tell": 1}}, "PBE0-D3(BJ) against ωB97M-V": {"on_each_member's_sign": {"agree": 3, "disagree": 0}, "on_each_pair's_order": {"agree": 2, "disagree": 0, "too_close_to_tell": 1}, "mean_difference": -0.18, "mean_absolute_difference_as_percent_of_the_mean_size": 1.7, "mean_absolute_difference_in_changes_between_members_as_percent_of_their_mean_size": 90.9}, "r²SCAN-D4 against ωB97M-V": {"on_each_member's_sign": {"agree": 3, "disagree": 0}, "on_each_pair's_order": {"agree": 2, "disagree": 0, "too_close_to_tell": 1}, "mean_difference": -0.4, "mean_absolute_difference_as_percent_of_the_mean_size": 3.9, "mean_absolute_difference_in_changes_between_members_as_percent_of_their_mean_size": 186.4}, "B2GP-PLYP-D3(BJ) against ωB97M-V": {"on_each_member's_sign": {"agree": 3, "disagree": 0}, "on_each_pair's_order": {"agree": 2, "disagree": 0, "too_close_to_tell": 1}, "mean_difference": -0.457, "mean_absolute_difference_as_percent_of_the_mean_size": 4.4, "mean_absolute_difference_in_changes_between_members_as_percent_of_their_mean_size": 63.6}, "CCSD(T) against ωB97M-V": {"on_each_member's_sign": {"agree": 3, "disagree": 0}, "on_each_pair's_order": {"agree": 2, "disagree": 0, "too_close_to_tell": 1}, "mean_difference": -0.3, "mean_absolute_difference_as_percent_of_the_mean_size": 2.9, "mean_absolute_difference_in_changes_between_members_as_percent_of_their_mean_size": 27.3}}}, {"quantity": "the adiabatic ionisation energy, in eV", "methods_and_checks": ["Single points in PySCF, in a triple-zeta basis with diffuse functions (quadruple zeta for CCSD(T)), on ωB97X-D3(BJ) structures, with a shared spin–orbit shift and, unless the value is vertical, zero-point energy. A member may never have been made. Each ion has the lowest form that any start reached. Other isomers weren't searched for, and may lie lower. The check that follows covers only the members that are marked as within it. On 23 measured adiabatic ionisation energies of transition metals' compounds (small oxides, carbonyls, Cp compounds and three monofluorides), ωB97M-V is off by a mean of 0.22 eV (2.9%), which passes the limit of 5% that was set beforehand, as do its trends."], "members": [{"member": "OsO2", "note": "In ωB97M-V, OsO2⁺ is a mixture of spins (⟨S²⟩ is 0.90, against 0.75 for a pure doublet), and no energy is corrected for that.", "ωB97M-V": 9.99, "PBE0-D3(BJ)": 9.95, "r²SCAN-D4": 9.84, "B2GP-PLYP-D3(BJ)": 9.78, "CCSD(T)": 9.85}, {"member": "OsO2Cl", "ωB97M-V": 10.0, "PBE0-D3(BJ)": 9.92, "r²SCAN-D4": 9.78, "B2GP-PLYP-D3(BJ)": 9.65, "CCSD(T)": 9.78}, {"member": "OsO2Cl2", "ωB97M-V": 9.9, "PBE0-D3(BJ)": 9.6, "r²SCAN-D4": 9.31, "B2GP-PLYP-D3(BJ)": 9.49, "CCSD(T)": 9.72}], "agreement": {"margin": 0.05, "all methods": {"on_each_member's_sign": {"agree": 3, "disagree": 0}, "on_each_pair's_order": {"agree": 2, "disagree": 0, "too_close_to_tell": 1}}, "PBE0-D3(BJ) against ωB97M-V": {"on_each_member's_sign": {"agree": 3, "disagree": 0}, "on_each_pair's_order": {"agree": 2, "disagree": 0, "too_close_to_tell": 1}, "mean_difference": -0.14, "mean_absolute_difference_as_percent_of_the_mean_size": 1.4, "mean_absolute_difference_in_changes_between_members_as_percent_of_their_mean_size": 260.0}, "r²SCAN-D4 against ωB97M-V": {"on_each_member's_sign": {"agree": 3, "disagree": 0}, "on_each_pair's_order": {"agree": 2, "disagree": 0, "too_close_to_tell": 1}, "mean_difference": -0.32, "mean_absolute_difference_as_percent_of_the_mean_size": 3.2, "mean_absolute_difference_in_changes_between_members_as_percent_of_their_mean_size": 440.0}, "B2GP-PLYP-D3(BJ) against ωB97M-V": {"on_each_member's_sign": {"agree": 3, "disagree": 0}, "on_each_pair's_order": {"agree": 2, "disagree": 0, "too_close_to_tell": 1}, "mean_difference": -0.323, "mean_absolute_difference_as_percent_of_the_mean_size": 3.2, "mean_absolute_difference_in_changes_between_members_as_percent_of_their_mean_size": 200.0}, "CCSD(T) against ωB97M-V": {"on_each_member's_sign": {"agree": 3, "disagree": 0}, "on_each_pair's_order": {"agree": 2, "disagree": 0, "too_close_to_tell": 1}, "mean_difference": -0.18, "mean_absolute_difference_as_percent_of_the_mean_size": 1.8, "mean_absolute_difference_in_changes_between_members_as_percent_of_their_mean_size": 80.0}}}, {"quantity": "the adiabatic electron affinity, in eV", "methods_and_checks": ["Single points in PySCF, in a triple-zeta basis with diffuse functions (quadruple zeta for CCSD(T)), on ωB97X-D3(BJ) structures, with a shared spin–orbit shift and, unless the value is vertical, zero-point energy. A member may never have been made. Each ion has the lowest form that any start reached. Other isomers weren't searched for, and may lie lower. The check that follows covers only the members that are marked as within it. On 36 measured adiabatic electron affinities of transition metals' compounds (mostly oxides and carbonyls, with only two halides), ωB97M-V is off by a mean of 0.20 eV (9.8%), which passes the limit of 12% that was set beforehand, as do its trends."], "members": [{"member": "OsO2", "ωB97M-V": 2.98, "PBE0-D3(BJ)": 2.8, "r²SCAN-D4": 2.69, "B2GP-PLYP-D3(BJ)": 2.82, "CCSD(T)": 2.91}, {"member": "OsO2Cl", "ωB97M-V": 2.88, "PBE0-D3(BJ)": 2.7, "r²SCAN-D4": 2.5, "B2GP-PLYP-D3(BJ)": 2.66, "CCSD(T)": 2.82}, {"member": "OsO2Cl2", "ωB97M-V": 2.94, "PBE0-D3(BJ)": 2.82, "r²SCAN-D4": 2.71, "B2GP-PLYP-D3(BJ)": 2.59, "CCSD(T)": 2.77}], "agreement": {"margin": 0.05, "all methods": {"on_each_member's_sign": {"agree": 3, "disagree": 0}, "on_each_pair's_order": {"agree": 1, "disagree": 1, "too_close_to_tell": 1}}, "PBE0-D3(BJ) against ωB97M-V": {"on_each_member's_sign": {"agree": 3, "disagree": 0}, "on_each_pair's_order": {"agree": 2, "disagree": 0, "too_close_to_tell": 1}, "mean_difference": -0.16, "mean_absolute_difference_as_percent_of_the_mean_size": 5.5, "mean_absolute_difference_in_changes_between_members_as_percent_of_their_mean_size": 60.0}, "r²SCAN-D4 against ωB97M-V": {"on_each_member's_sign": {"agree": 3, "disagree": 0}, "on_each_pair's_order": {"agree": 2, "disagree": 0, "too_close_to_tell": 1}, "mean_difference": -0.3, "mean_absolute_difference_as_percent_of_the_mean_size": 10.2, "mean_absolute_difference_in_changes_between_members_as_percent_of_their_mean_size": 150.0}, "B2GP-PLYP-D3(BJ) against ωB97M-V": {"on_each_member's_sign": {"agree": 3, "disagree": 0}, "on_each_pair's_order": {"agree": 1, "disagree": 1, "too_close_to_tell": 1}, "mean_difference": -0.243, "mean_absolute_difference_as_percent_of_the_mean_size": 8.3, "mean_absolute_difference_in_changes_between_members_as_percent_of_their_mean_size": 190.0}, "CCSD(T) against ωB97M-V": {"on_each_member's_sign": {"agree": 3, "disagree": 0}, "on_each_pair's_order": {"agree": 1, "disagree": 0, "too_close_to_tell": 2}, "mean_difference": -0.1, "mean_absolute_difference_as_percent_of_the_mean_size": 3.4, "mean_absolute_difference_in_changes_between_members_as_percent_of_their_mean_size": 110.0}}}, {"quantity": "the peak of the total cross section for ionisation by electrons, in Å²", "methods_and_checks": ["The binary-encounter-Bethe (BEB) model, on PySCF's Hartree–Fock orbitals with its threshold moved to DFT's ionisation energy, or on G₀W₀'s levels from ωB97X-D3(BJ). Both have core potentials beyond Ne. On 1 measured peak cross section of a transition metal's compound, BEB on Hartree–Fock's levels is off by 0.30 Å² (2.0%), but that is too few to judge."], "members": [{"member": "OsO2", "BEB on Hartree–Fock's levels": 7.08, "BEB on G₀W₀'s levels": 8.32}, {"member": "OsO2Cl", "BEB on Hartree–Fock's levels": 9.29, "BEB on G₀W₀'s levels": 11.0}, {"member": "OsO2Cl2", "BEB on Hartree–Fock's levels": 12.0, "BEB on G₀W₀'s levels": 14.2}], "agreement": {"BEB on G₀W₀'s levels against BEB on Hartree–Fock's levels": {"on_each_member's_sign": {"agree": 3, "disagree": 0}, "on_each_pair's_order": {"agree": 3, "disagree": 0}, "mean_difference": 1.72, "mean_absolute_difference_as_percent_of_the_mean_size": 18.2, "mean_absolute_difference_in_changes_between_members_as_percent_of_their_mean_size": 19.5}}}, {"quantity": "the mean static electronic polarisability, in Å³", "methods_and_checks": ["ωB97M-V without its VV10 term, in PySCF, with all electrons in x2c-TZVPPall and diffuse functions. The polarisability is the electronic part alone, from the dipole in small static fields. The check that follows covers only the members that are marked as within it. On 16 measured polarisabilities (of hydrides, halides, three metallocenes and OsO4), ωB97M-V is off by a mean of 0.31 Å³ (3.6%), which passes the limit of 6% that was set beforehand, as do its trends."], "members": [{"member": "OsO2", "ωB97M-V": 6.55}, {"member": "OsO2Cl", "ωB97M-V": 8.37}, {"member": "OsO2Cl2", "ωB97M-V": 10.6}]}]}